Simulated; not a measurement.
{"formula": "CdSiSb2", "space_group": "I-42d", "property": "point defect", "of": {"defect": "Sb on Si's site"}, "method": {"name": "HSE06 supercell at one k-point, with the atoms held where r²SCAN+rVV10 left them after a search in PBEsol, and corrected for its size", "program": "VASP 6.6.1, with our DFT code for the band gap and the permittivities, and pydefect 0.10.1 for the correction"}, "notes": ["Charges from +1 to −3 were calculated, in a supercell of 48 atoms whose images lie 11.6 Å apart. There, at one mean-value k-point, away from Γ, VASP relaxed 20 defect structures with PBEsol, and then, with r²SCAN+rVV10, the best at each charge that the defect held. A relaxation stops, often at its first step in the second functional, once it is predicted to gain under 4 meV more in the first or 8 meV in the second, and that gain is counted. One that runs out of steps may have up to 50 meV left. The size correction (after Kumagai and Oba) uses a static permittivity of 16.0.", "Only the nearest neighbours are listed, so longer bonds may be left out.", "A shallow level's depth isn't the hybrid's own, since the model takes its mass and permittivity from the study in r²SCAN.", "The remaining notes are on the crystal's structure and ground state.", "Without spin–orbit coupling, a narrow gap in r²SCAN+rVV10 of a compound of Sb, Te, Hg or Tl can be too wide as well as too narrow.", "With spin–orbit coupling a gap in r²SCAN+rVV10 is usually too narrow, so it needn't be nearer the real one than the gap without."], "values": {"host_band_gap_eV": 0.94, "stable_charges": [1, 0], "transition_levels": [{"charges": "+1/0", "above_valence_band_eV": 0.94, "below_conduction_band_eV": 0.0, "kind": "shallow donor"}]}, "structure": {"cell": {"a": 6.318, "c": 11.984}, "sites": [["Cd", "4a", 0, 0, 0], ["Si", "4b", 0, 0, 0.5], ["Sb", "8d", 0.2788, 0.25, 0.125]], "relaxed_in": "r²SCAN+rVV10", "starting_structure": "a calculated one from the Alexandria database"}, "ground_state": {"method": "r²SCAN+rVV10", "program": "our DFT code", "energy_above_hull_meV_per_atom": 79, "magnetic_order": "none"}, "notes_on_the_results": {"notes": ["VASP then ran HSE06 on four of the defect's structures and on the perfect cell, with the atoms held. Those are the states that were stable in r²SCAN or might become so, and the hybrid hasn't tested any other charge. The valence-band top is the perfect cell's highest level, moved by r²SCAN's step from its k-point to the true top, and the gap of 0.9 eV is HSE06's by our DFT code. These values leave out spin–orbit coupling, which narrows the ground state's gap by 0.14 eV.", "As the Fermi level rises through the gap, the defect's charge goes from +1 to 0. (+1/0) is shallow: no deeper state of its electron was found, and a hydrogen-like model with a calculated band mass of 0.078 free-electron masses binds it by under 0.01 eV. No negative state was found to be stable in the gap (though −1 misses by only 0.01 eV).", "Counting from the valence-band top, the study from r²SCAN+rVV10's energies, in the same gap, has (+1/−1) at 0.75 eV.", "At a charge of +1, it has 4 Sb at 2.83 Å, where Si had 4 Sb at 2.59 Å."], "on_the_method": {"known_error": "This sort of defect wasn't checked systematically, but donors' levels deeper than 0.1 eV were 0.3 eV from measured ones on average, and anion vacancies' 0.5 eV."}}, "run_times": {"this_property": ["Our DFT code, r²SCAN single point, 2 runs (8 atoms): 6 s (36 k-points) and 9 s (200 k-points) on 4 vCPUs (AMD EPYC).", "Our DFT code, r²SCAN single point with band energies, 2 runs (8 atoms, 5×5×5 k-mesh): 9 s (bands at 3 k-points) and 19 s (bands at 61 k-points) on 4 vCPUs (AMD EPYC).", "Our DFT code, HSE06 single point with band energies (8 atoms, 75 k-points, bands at 2 k-points): 62 s on 16 vCPUs (AMD EPYC).", "Our DFT code, r²SCAN single point with band energies (8 atoms, 75 k-points, bands at 4 k-points): 15 s on 4 vCPUs (Intel Xeon).", "Our DFT code, r²SCAN DFPT Γ-point phonons, permittivity and Born charges with their ground state (8 atoms, 200 k-points, further k-points of its own for the field's response): 1.9 min on 16 vCPUs (Intel Xeon).", "pydefect, finite-size charge corrections, 24 runs: 2 to 3 s each on 4 vCPUs (AMD EPYC), summing to 56 s.", "Its runs, timed or not, include those on the perfect crystal, and the semilocal search for the defect's structures."]}}